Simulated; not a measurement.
{"step": "Ru(dmbd)(CO)3* + O* → Ru(CO)3* + CH3C(CH2)C(CH3)CH2O*", "covered_by": "O*, 10 in the cell, or 5.9 a nm²", "abbreviations": {"dmbd": "2,3-dimethylbutadiene, C6H10"}, "face": "Ru(10-15)", "about": "Part of a network of reactions for the thermal atomic layer deposition of Ru on itself. The slab was cut from the crystal at rev-vdW-DF2's lattice (a = 2.711, c = 4.276 Å), and is 7.2 Å thick, with its lowest 50% of atoms held. It has narrow (0001) terraces, between steps of both close-packed sorts. In rev-vdW-DF2's tests of this slab with Cl, CO and an adatom, a finer k-mesh than the energies' moved an energy of adsorption by up to 0.01 eV (0.6%), a wider cell (where the site was the same) by 0.01 eV (0.6%), and more held layers by 0.13 eV (7.0%), where the percentages are of those energies' mean size.", "method": "Plane-wave PAW DFT in our DFT code. rev-vdW-DF2 made the structures and vibrations, from starts that learned potentials proposed, and r²SCAN+rVV10, optB88-vdW and RPBE are single points on those structures. optB88-vdW is close kin to rev-vdW-DF2, so their agreement shows little. RPBE has no dispersion, so it binds large fragments too weakly, to the slab and to each other. A star marks what is adsorbed. Energies are electronic, with no zero-point energy unless they say so. PET-MAD ran with D3 dispersion. The slab is Ru100, with its lowest 50 atoms held, in a cell of 1.69 nm² by 25 Å, with a dipole correction. Its k-mesh is 2×2 shifted for structures and 2×2 shifted for energies, which are extrapolated from a Gaussian smearing of 0.2 eV. Each energy had a search for lower electronic states. rev-vdW-DF2's also tested for a magnet, and the other methods have spin only where it found one. In a bond or a structure the slab's atoms are marked (s) and the layer's (l), and z is from the slab's highest atom under the layer alone. Atoms count as bonded within 1.22 times the sum of their covalent radii plus 0.1 Å, and hollows of different stacking aren't told apart. Wavenumbers are with the slab held still, so by the reduced mass the stretch of a bond to one of its atoms is too low, by up to about half where that atom is much the lighter. The layer is held still too, so the stretch of a heavy atom's bond to one of its light atoms can be several times too low. The layer's copies are spectators, and whatever the equation names is added to them. Every structure has that same count, which stay whole on the slab but are arranged anew, and its energy is taken against the layer alone, as its own search arranged it, which needn't be the lowest way. What is added can squeeze the spectators into the rest of a small cell, which can cost more than on a wide face at this coverage. Only a metal atom that is added, bare or in a complex, may bond to spectators, and not if one of its ligands is their like. Any other bond to one counts as another species, and so as another step. Whether such a layer would form, or last at a process's temperature, isn't tested here. Each reactant and product is at its lowest found, in a cell of its own with the whole layer. But Ru(dmbd)(CO)3* was sought by landing the free molecule, so a lower form may lie behind a barrier. A path may pass through such a form, and the values still count from the given one.", "the_layer_alone_in_rev-vdW-DF2": {"copies_by_their_bonds": {"O to 3 Ru": 8, "O to 2 Ru": 2}}, "search": "The learned potential PET-MAD began 64 scans, and refined the lowest. A further search put DFT's top on the clean face among the spectators. DFT tried only the lowest few paths, and a lower one may exist. Moves between sites, of the spectators too, are taken to be faster than the step.", "known_errors": ["Against 15 barriers of small molecules on Ru, Rh, Ir and NiAl, derived from measurements (three are those of functionals that match molecular beams, one of them RPBE), the mean absolute error was 0.41 eV (46% of the mean size) in rev-vdW-DF2, 0.50 (55%) in r²SCAN+rVV10, 0.35 (39%) in optB88-vdW and 0.16 (18%) in RPBE. On average rev-vdW-DF2 put the 7 from the gas 0.56 eV (77%) too low, the 5 splittings on the surface 0.29 eV (31%) too low and the 3 recombinations 0.28 eV (22%) too high. In rev-vdW-DF2, 29 differences between them of over 0.2 eV (0.87 on average) were 58% off, and 86% had the right sign. So rev-vdW-DF2 missed our pass mark (0.2 eV and 25%, with differences under 50% off and 85% right in sign). RPBE met it. Trends between faces are barely tested. No measured case had a halogen, a precursor or a large ligand, or was on Mo or a silicide.", "In all 26 whole reactions that were checked against tabulated enthalpies (of metal halides, carbonyls and RuO₄), all four methods put the way from the gaseous precursor to the film too far uphill, by a mean 1.6 to 1.9 eV a molecule (47% to 57% of the mean size). Their spread doesn't show this error, and how it's shared among the steps is unknown.", "That check is of clean faces. Among spectators only two values were checked, water's binding among O on Ru and CO's barrier to burning among O on Rh (with 0.44 of a layer, against the measured 0.5), and the mean absolute error was 0.18 eV (20% of the mean size) in rev-vdW-DF2, 0.33 (37%) in r²SCAN+rVV10, 0.18 (21%) in optB88-vdW and 0.27 (30%) in RPBE. These are too few for a pass.", "A lower arrangement may exist. A fragment that is no step's reactant has seldom had such a start.", "Of 161 random states and tops on covered faces, a search twice as long from another seed found one lower by over 0.1 eV for 29 (18%), by 1.12 eV at most, and only a higher one for 25. It found one for 1 of the 2 that had none.", "In 14 random cases with no spin in the narrower cells, VASP's r²SCAN+rVV10 gave the saddles' heights over their two ends within 0.008 eV of this program's on average (1.0% of their mean size), and 0.04 eV at worst."], "outcome": "On the lowest proposed path DFT couldn't converge this step's saddle, so the barrier is only an estimate, which may be too high or too low. The top is no stationary point: DFT relaxed it with its reacting coordinates held where PET-MAD's path was highest, and with springs on any other bond within the adsorbate that was about to part. Its distances from the slab were held too, as a first relaxation slid away from that point or was otherwise unsound. ", "top_above_the_reactants_eV": {"clean": {"rev-vdW-DF2": 1.91, "r²SCAN+rVV10": 2.05, "optB88-vdW": 1.88, "RPBE": 1.88}}, "in_rev-vdW-DF2": {"apart": {"Ru(dmbd)(CO)3*": "Ru to 4 Ru; C to 2 Ru (×2); O to 1 Ru; C to 1 Ru; O to 2 Ru", "O*": "O to 3 Ru"}, "at_the_top": {"bonds_to_the_slab_Å": {"Ru1–Ru(s)": [2.55, 2.65, 2.67, 2.71, 2.83], "C18–Ru(s)": [2.32, 2.38], "C22–Ru(s)": [2.01], "O24–Ru(s)": [2.02, 2.03, 2.1]}, "own_bonds_Å": {"C2–C5": 1.35, "C5–C6": 1.5, "C5–C10": 1.48, "C10–C11": 1.37, "C10–C14": 1.5, "Ru1–C18": 1.95, "C18–O19": 1.2, "Ru1–C20": 2.0, "C20–O21": 1.17, "Ru1–C22": 2.05, "C22–O23": 1.18}, "bader_charge_e": -1.1, "bader_charges_e": {"Ru1": 0.4, "C2": -0.06, "C5": 0.01, "C6": 0.03, "C10": -0.0, "C11": 0.01, "C14": 0.03, "C18": 0.63, "O19": -1.07, "C20": 0.81, "O21": -1.06, "C22": 0.76, "O23": -1.06, "O24": -0.81}, "work_function_eV": {"the_layer_alone": 5.87, "with_it": 5.74}, "to_the_nearest_spectators_Å": ["H17–O(l) 2.35", "H7–O(l) 2.39", "O19–O(l) 2.80"]}}, "notes": ["Ru(dmbd)(CO)3* is bound differently on the clean face (Ru to 5 Ru; C to 2 Ru (×2); C to 1 Ru (×2); O to 1 Ru (×2)), so the two faces' values are of unlike states.", "Some of the clean face's values are from a cell of another width."], "doubts": ["Some of these results are doubtful; see the notes after them."], "notes_on_the_results": {"doubts": ["On PET-MAD 18 of 112 starts of Ru(dmbd)(CO)3* on the clean face broke up, so it may split as it lands. Its state is only the lowest that stayed whole."]}, "run_times": ["a search for a fragment's layers with the learned potential PET-MAD (140 atoms): 4,876 s on 16 vCPUs (AMD EPYC).", "anneals by molecular dynamics, and relaxations with a learned potential, and not DFT (110 atoms): 48 s on one shared H100.", "relaxations with a learned potential, and not DFT (110 atoms): 1 s on one shared H100.", "rev-vdW-DF2 relaxation of a slab in our DFT code, 5 runs (110 atoms): 116 to 188 s each on 16 vCPUs (AMD EPYC).", "rev-vdW-DF2 single point on a slab in our DFT code, with a search for lower electronic states, 4 runs (110 to 134 atoms): 81 to 1,042 s each on 16 vCPUs (AMD EPYC).", "a search for a fragment's poses with the learned potential PET-MAD (123 atoms): 3,363 s on 16 vCPUs (Intel Xeon).", "a search for a step's saddles with the learned potential PET-MAD, 3 runs (124 to 134 atoms): 4,203 to 8,548 s each on 16 vCPUs (Intel Xeon).", "a search for a fragment's poses among spectators with the learned potential PET-MAD (133 atoms): 1,035 s on 16 vCPUs (AMD EPYC).", "rev-vdW-DF2 search for a saddle and its ends in our DFT code, with the learned potential PET-MAD choosing the steps (134 atoms): 17,393 s on 16 vCPUs (AMD EPYC).", "r²SCAN+rVV10 single point on a slab in our DFT code, with a search for lower electronic states, 2 runs (110 to 134 atoms): 335 to 639 s each on 16 vCPUs (AMD EPYC, Intel Xeon).", "optB88-vdW single point on a slab in our DFT code, with a search for lower electronic states, 2 runs (110 to 134 atoms): 96 to 177 s each on 16 vCPUs (AMD EPYC, Intel Xeon).", "RPBE single point on a slab in our DFT code, with a search for lower electronic states, 2 runs (110 to 134 atoms): 61 to 165 s each on 16 vCPUs (AMD EPYC, Intel Xeon).", "rev-vdW-DF2 relaxation of a held top in our DFT code, with the learned potential PET-MAD choosing the steps (134 atoms): 374 s on 16 vCPUs (Intel Xeon).", "rev-vdW-DF2 force constants of an adsorbate by finite differences in our DFT code, 4 runs (134 atoms): 1,809 to 2,432 s each on 16 vCPUs (AMD EPYC, Intel Xeon)."]}